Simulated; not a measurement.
{"formula": "Mg2CrTaO6", "space_group": "P2_1/m", "property": "magnetic ordering temperature, exchange couplings and magnons", "method": {"name": "r²SCAN+U (U = 1 eV on Cr) fit to collinear orders' energies, with a classical Monte Carlo", "program": "The DFT code and UppASD 6.0.2", "known_error": "On oxides and fluorides with a U it was mostly too low, and came within a quarter of the measured ordering temperature for 7 of 9 in our first test but only 1 of 11 in a second, where it gave 0.1 to 2 times the measured one, and it was far too high for a ferromagnetic iodide."}, "notes": ["The couplings are from the energies of collinear orders, with the relaxed crystal held. 17 runs were made, in cells of up to 40 atoms. The k-meshes have 27 to 54 points.", "The Curie–Weiss temperature is much rougher than an ordering temperature, and can have the wrong sign where couplings compete.", "With the same couplings, quantum spins S would have mean-field and Curie–Weiss temperatures (S + 1)/S times as large as these classical ones.", "With a U the couplings and magnons may still be too strong. Classical spins order too low, which can hide that in the temperature.", "The values leave out spin–orbit coupling.", "The remaining notes are on the crystal's structure and ground state.", "In our tests on oxides, the gap in r²SCAN with a U missed measured ones by 0.5 eV on average, and was about as often too wide as too narrow.", "r²SCAN+U can choose the wrong magnetic order, or give one to a crystal that really has none."], "caution": "Some of these results are doubtful; see the notes after them.", "structure": {"cell": {"a": 5.109, "b": 7.505, "c": 5.321, "beta": 90.26}, "sites": [["Mg", "2e", 0.0126, 0.25, 0.4315], ["Mg", "2e", 0.4978, 0.25, 0.9592], ["Cr", "2a", 0, 0, 0], ["Ta", "2d", 0.5, 0, 0.5], ["O", "2e", 0.6313, 0.25, 0.5623], ["O", "2e", 0.8724, 0.25, 0.069], ["O", "4f", 0.1825, 0.067, 0.6822], ["O", "4f", 0.3227, 0.0675, 0.1876]], "relaxed_in": "r²SCAN+U (U = 1 eV on Cr)", "starting_structure": "a calculated one from the Alexandria database"}, "values": {"neel_temperature_K": null}, "ground_state": {"method": "r²SCAN+U", "program": "dft", "energy_above_hull_meV_per_atom": 101, "magnetic_order": "antiferromagnetic"}, "notes_on_the_results": {"notes": ["The fit is too poor for any of the figures below to be given as a value. Such a misfit comes from couplings of more than two spins, from orbitals that are filled differently in different orders, or from longer couplings than could be fitted.", "They are fitted to E = −Σ J e·e over pairs of unit vectors, so a positive J favours parallel spins. There are 7 couplings, out to 7.5 Å, which take in those of longer bonds. Of the couplings, 5 are too small to tell from none, and taken as none. The fit has no separate term for one bond within that reach, at 7.39 Å, so its coupling is either missing or taken in by others. The fit misses the energies by 0.19 meV per spin, where those energies span 2.6 meV per spin. The spins are Cr 3.0 μB, by the orders' net moments.", "The chief couplings in meV, each with the first atom's number of such neighbours and how their spins lie: Cr–Cr +0.56 (2 at 3.75 Å, parallel), −0.65 (2 at 7.36 Å, opposed).", "All of one atom's couplings add up to: Cr +2.42 meV. In such a sum each counts as positive where it favours this order. In the model, parallel spins lie 1.3 meV per spin above this order, with the structure held.", "In the model this order is stable against every small turn, so no spiral, canting or other order lies lower.", "In a classical Monte Carlo (UppASD) it orders at 3.8 K, against 9.4 K in mean field. In one direction its order has next to no stiffness, since its layers or chains are hardly coupled or since couplings cancel, and a lone layer or chain of such spins never quite orders. So the Monte Carlo's figure is only an estimate: the temperature at which the order spreads across the finite sample that was simulated, or across one of its layers. Whether and where the real crystal orders would depend on its anisotropy and on quantum fluctuations, which are left out. The Curie–Weiss temperature is −0.75 K for these classical spins.", "Magnons, by UppASD's linear spin-wave theory without anisotropy: their band is 2.4 meV wide, and long waves travel at 0.97 km/s in the fastest direction. The long waves' speed in the slowest direction couldn't be settled."]}, "run_times": {"this_property": ["r²SCAN+U single point, 16 runs (spin-polarised): from 11 s (20 atoms, 54 k-points) to 30 s (40 atoms, 30 k-points) on 16 vCPUs (AMD EPYC), summing to 4.2 min.", "r²SCAN+U single point (20 atoms, 54 k-points, spin-polarised): 16 s on 4 vCPUs (AMD EPYC).", "UppASD, classical Heisenberg Monte Carlo temperature scan with the model's ground state and spin waves (4 spins and 8 couplings per cell, supercells of some thousands of spins): 51 s on 16 vCPUs (AMD EPYC).", "Together these used 82 vCPU-minutes."]}}